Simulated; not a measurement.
{"formula": "SbP5", "space_group": "P2_1/m", "property": "plasma frequency and Fermi velocity", "method": {"name": "r²SCAN", "program": "The DFT code and BoltzTraP2 26.3.1", "known_error": "In our tests on 28 metals, its plasma frequencies missed the measured ones by 13% in the median and were mostly too high, most of all in the magnets Fe and FeSn, at 1.7 and 2.6 times the measured."}, "notes": ["BoltzTraP2 interpolated the bands from 1705 irreducible k-points. The sums over the Fermi surface are at 300 K, without spin–orbit coupling. The plasma frequency is Drude's, unscreened. All electrons are taken to have one mean free path λ, which isn't calculated. Correlations that make electrons heavier are left out."], "caution": "Some of these results are doubtful; see the notes after them.", "structure": {"cell": {"a": 4.856, "b": 9.534, "c": 5.757, "beta": 103.82}, "sites": [["Sb", "2e", -0.0358, 0.25, 0.4714], ["P", "2e", 0.2993, 0.25, 0.907], ["P", "4f", 0.2886, 0.515, 0.3835], ["P", "4f", 0.3707, 0.587, 0.0443]], "relaxed_in": "r²SCAN", "starting_structure": "a calculated one from the Open Quantum Materials Database"}, "values": {"plasma_frequency_eV": 1.29, "rms_fermi_velocity_1e5_m_per_s": 3.59, "resistivity_times_mean_free_path_1e-16_ohm_m2": 112, "lowest_plasma_frequency_eV": 1.08, "highest_plasma_frequency_eV": 1.39, "resistivity_times_mean_free_path_along_best_axis_1e-16_ohm_m2": 96.3, "resistivity_times_mean_free_path_along_worst_axis_1e-16_ohm_m2": 153}, "ground_state": {"method": "r²SCAN", "program": "dft", "energy_above_hull_meV_per_atom": 110, "magnetic_order": "none"}, "notes_on_the_results": {"notes": ["The plasma frequency is 1.39 eV along b, 1.37 at 3° from the normal to the bc plane and 1.08 at 3° from c, with a root mean square of 1.29. On their own k-mesh, these sums have 0.11 states per eV and atom at the Fermi level.", "The resistivity times λ is 96.3 × 10⁻¹⁶ Ω m² at 7° from the normal to the bc plane, 101 along b and 153 at 7° from c, with a harmonic mean of 112.", "In this method it has few carriers, whose number rests on a slight overlap of the bands, so these figures are only rough."]}, "run_times": {"this_property": ["r²SCAN single point with band energies, 7 runs (12 atoms, 180 k-points): from 16 s (bands at 90 k-points) to 42 s (bands at 1,705 k-points) on 16 vCPUs (Intel Xeon), summing to 2.7 min.", "BoltzTraP2, band interpolation and Boltzmann transport, 4 runs (12 atoms, 3 bands): from 3 s (90 irreducible k-points) to 12 s (1,705 irreducible k-points) on 4 vCPUs (AMD EPYC), summing to 22 s.", "Together these used 45 vCPU-minutes."]}}